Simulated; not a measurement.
{"film": "amorphous In–Ga–Zn oxide (In:Ga:Zn = 1:3:2)", "defect": "one added H", "method": "Plane-wave PAW DFT in VASP 6.6.1, with the potentials In_d, Ga_d_GW, Zn, O and H, at 450 eV, in a periodic amorphous cell of about 72 metal atoms, made self-consistent at the one k-point (¼, ¼, ¼). Each run begins with a rough one in PBEsol, which in a charged cell gives a BRMIX warning, as it starts from neutral atoms. Every run is a single point at a structure that r²SCAN relaxed in our DFT code, in a cell that a learned potential had quenched. A defect's structure is a minimum from a search about one site. It needn't be the lowest there, nor its charge the stable one. The cell has one defect for about 100 O, and a uniform background cancels any charge. Its O are matched to the perfect film's by the least movement, which also names any vacant site, and a distance from the defect is from the nearest of that site and its H. r²SCAN and LAK are meta-GGAs, and HSE06 is a screened hybrid. A quadrupole coupling, as NMR sees it, is C_Q = eQV_zz/h, where V_zz is the largest principal value in size of the electric field gradient at the nucleus, with the atoms at rest and no spin. η is that tensor's asymmetry, from 0 to 1, and near 1 the sign of C_Q means little. Q is 2.85783 for ²H, −25.58 for ¹⁷O, 772 for ¹¹⁵In, 107 for ⁷¹Ga and 122 for ⁶⁷Zn, in mb (Pyykkö, Mol. Phys. 116, 1328, 2018), the last good to 8%. The cores are frozen, so their polarisation is left out. The atoms described are any H, any hydroxyl's O, the nearest metal to any H on metal and, where electrons are trapped, the nearby metal or pair of metals whose spheres gain most s electrons in r²SCAN. Beside an H, those must also match the metals that hold the electrons in our DFT code. If that leaves no O or no metal, the most changed one is added, which is that within 4 Å whose 1s level the defect moves most, up or down. In, Ga and Zn count as bonded to O within 2.65, 2.35 and 2.5 Å, and to H within 2.45, 2.2 and 2.25, and H to O within 1.3.", "film's_making": "The film is modelled by 8 cubic, periodic and stoichiometric cells of 168 atoms, with no surface and no hydrogen of their own. A learned potential cooled each from a melt, at 10 K/ps from 1,900 to 700 K, at no pressure. r²SCAN relaxed the cells to zero pressure, though a cube keeps a shear stress of about 1 GPa, and aged them: it put a vacancy (neutral, and +2) or a proton at each O, or a hydride beside each metal atom, relaxed, undid that and relaxed again, and kept any form that was over 0.04 eV lower with no O–O or metal–metal bond. A wider search can still find lower ones. A sputtered or ALD film isn't made so, and its structure may differ.", "known_errors": "Against PySCF's r²SCAN with all electrons in 11 small molecules, the gradients at In, Ga and Zn were on average 10 to 12% too small with the usual potentials, and 2 to 4% with semicore ones, which free the next s and p shells. With either they were about 4% too small at O, and 3% too large at H. In four cells of amorphous InGaZnO₄, semicore potentials raised In's by 10%, Ga's by 9% and Zn's by 4%. No value here is corrected for that. In five defects' cells with the usual potentials, a cutoff of 600 eV or four k-points moved an element's in r²SCAN by under 1% on average. No larger cell was tried, and no second code has repeated a film.", "lab_check": "Against seven measured couplings of Zn, Ga and O in crystalline oxides and hydroxides, r²SCAN's median miss was 20%, which misses our bar of 15%, LAK's 20% and HSE06's 18%. r²SCAN's were 20 to 26% too small at three Ga, 43% at the one Zn, and up to 17% too large at three O. With semicore potentials, which we tried afterwards, its median miss was 18%. We found none at In or H, or in a film.", "series": "Quadrupole couplings: added H atoms in amorphous In–Ga–Zn oxide (In:Ga:Zn = 1:3:2)", "cell": {"name": "cell 2, site 142", "atoms_with_no_defect": "In12 Ga36 Zn24 O96", "side_Å": 12.81, "film's_density_g/cm³": 5.48}, "charge": "+1", "hydrogen_is": "a hydroxyl", "atoms_within_4_Å_of_the_defect_or_described_below,_by_their_numbers_in_this_cell,_xyz_in_Å": "H 168: 0.00 0.00 0.00; O 89: -0.58 -0.33 -0.75; O 156: 0.71 0.50 1.27; Zn 65: -0.35 -2.31 -0.76; In 11: -2.24 1.09 -0.13; Ga 12: 1.36 -1.12 1.78; Zn 62: 0.07 0.46 -2.54; O 93: 1.45 -2.25 0.30; In 7: 2.09 1.76 0.10; O 72: 1.41 1.71 -1.86; Ga 22: -0.10 1.76 2.39; O 142: -1.82 1.22 2.02; O 136: -1.12 2.80 -0.47; O 117: 3.14 -0.09 0.46; Ga 33: 3.01 -1.59 -0.71; O 126: -1.65 1.37 -2.76; O 90: 0.24 -1.64 3.20; O 144: 1.06 3.03 1.67; O 141: -2.09 -2.47 1.68; O 128: -3.54 -0.47 -0.89; O 82: -1.73 -2.53 -2.07; O 162: 3.17 -0.54 -2.26", "nuclei": [{"nucleus": "²H of atom 168", "is": "a hydroxyl's H", "neighbours_(and_how_many_O_each_metal_has)": "nearest O at 1.000 and 1.54 Å; its O has Zn at 2.00 Å (4 O), Zn at 2.06 Å (4 O), In at 2.26 Å (5 O)", "C_Q_MHz": {"r²SCAN": 0.185, "LAK": 0.182, "HSE06": 0.185}, "η": {"r²SCAN": 0.06, "LAK": 0.07, "HSE06": 0.06}}, {"nucleus": "¹⁷O of atom 89", "is": "a hydroxyl's O", "neighbours_(and_how_many_O_each_metal_has)": "Zn at 2.00 Å (4 O), Zn at 2.06 Å (4 O), In at 2.26 Å (5 O); H at 1.000 Å", "from_the_defect_Å": 1.0, "in_the_perfect_film": "Zn at 1.88 Å (4 O), Zn at 1.95 Å (4 O), In at 2.12 Å (5 O)", "moved_from_there_Å": 0.07, "in_the_perfect_film_in_r²SCAN": {"C_Q_MHz": 6.01, "η": 0.45}, "C_Q_MHz": {"r²SCAN": -2.77, "LAK": -3.07, "HSE06": -2.81}, "η": {"r²SCAN": 0.8, "LAK": 0.68, "HSE06": 0.84}}, {"nucleus": "⁶⁷Zn of atom 62", "is": "the most changed metal within 4 Å", "neighbours": "O at 1.94, 1.95, 1.95 and 2.06 Å; nearest metal Ga at 3.10 Å", "from_the_defect_Å": 2.58, "in_the_perfect_film": "O at 1.95, 1.97, 1.98 and 1.99 Å; nearest metal Zn at 3.14 Å", "moved_from_there_Å": 0.13, "in_the_perfect_film_in_r²SCAN": {"C_Q_MHz": 10.1, "η": 1.0}, "C_Q_MHz": {"r²SCAN": 18.5, "LAK": 18.9, "HSE06": 18.7}, "η": {"r²SCAN": 0.36, "LAK": 0.35, "HSE06": 0.38}}], "other_atoms_within_4_Å": {"columns": "the atom (and its neighbours), its distance from the defect in Å, C_Q in MHz in the perfect film in r²SCAN, the same here in r²SCAN, LAK and HSE06, and η here in r²SCAN", "rows": ["O 156 (InGa2) 1.54 5.04 3.47 3.29 3.59 0.52", "Zn 65 (4 O) 2.46 49.6 48.1 49.2 48.1 0.05", "In 11 (5 O) 2.49 239 214 212 224 0.88", "Ga 12 (4 O) 2.50 15.2 15.1 15.3 15.5 0.65", "O 93 (Ga2Zn2) 2.69 3.51 -1.78 -1.73 -1.86 0.79", "In 7 (6 O) 2.74 -191 -199 -198 -212 0.74", "O 72 (InGaZn) 2.89 4.43 5.51 5.19 5.67 0.41", "Ga 22 (4 O) 2.97 19.5 26.4 26.5 27.3 0.16", "O 142 (InGa2) 2.98 5.37 5.41 5.02 5.66 0.17", "O 136 (InGaZn) 3.05 5.32 5.58 5.19 5.80 0.11", "O 117 (In2Ga) 3.18 3.65 3.79 3.56 3.94 0.60", "Ga 33 (5 O, was 4 O) 3.48 -7.8 6.4 6.5 6.5 0.23", "O 126 (Ga2Zn) 3.49 3.91 3.47 3.21 3.63 0.10", "O 90 (Ga3) 3.60 5.20 4.88 4.50 5.13 0.05", "O 144 (InGaZn) 3.62 -2.56 -2.19 -2.11 -2.28 0.81", "O 141 (Ga2Zn) 3.65 5.44 5.43 5.10 5.60 0.08", "O 128 (In2GaZn) 3.68 -3.17 -2.97 -2.84 -3.03 0.73", "O 82 (Ga2Zn) 3.70 5.12 5.27 4.88 5.49 0.47", "O 162 (Ga3) 3.93 6.19 5.28 4.97 5.48 0.33"]}, "run_times": ["r²SCAN ground state, with core levels and field gradients, in VASP, 2 runs (168 to 169 atoms): 660 to 825 s each on 16 vCPUs (AMD EPYC).", "LAK ground state, with core levels and field gradients, in VASP (169 atoms): 626 s on 16 vCPUs (Intel Xeon).", "HSE06 ground state, with core levels and field gradients, in VASP (169 atoms): 1,915 s on 16 vCPUs (AMD EPYC)."]}